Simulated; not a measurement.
{"formula": "NiTa2O6", "space_group": "P4_2/mnm", "property": "surface energy and band edges", "of": {"face": "(1 0 0)", "termination": "3 O, with NiTa2 at 0.94 Å beneath it as cut"}, "method": {"name": "r²SCAN+U (U = 2.4 eV on Ni) on a slab", "program": "dft", "known_error": "Magnets with a gap are untested, and on ten faces of other crystals ionisation energies were on average 0.8 eV too low in r²SCAN and 0.4 eV off in HSE06, and up to 1.7 and 1.1 too low. No slab in those tests had a U."}, "notes": ["The slab was started in the crystal's magnetic order, and no other was tried at the face.", "The band edges are the crystal's own, and leave out the face's states in the gap.", "The moments are sizes, for each element's outermost atoms, however deep those lie. Each is within a sphere whose radius is about 0.4 of its atom's shortest bond, so a change in that bond at the face changes the value by that alone.", "The cut breaks 9.3 Ta–O (1.99 Å) and 4.6 Ni–O (2.07 Å) bonds per nm², for the two new faces together.", "With a U, the d or f electrons at a face may have several states, and no other was sought.", "The slab is bare and stoichiometric. A learned potential (PET-OMat) chose its cut and starting positions, from which r²SCAN+U relaxed it, with its middle held. A reconstruction may have been missed.", "The values leave out spin–orbit coupling.", "The remaining notes are on the crystal's structure and ground state.", "In our tests on oxides of divalent Mn or Ni, the gap in r²SCAN with a U was mostly too narrow, by up to 1.8 eV.", "r²SCAN+U can choose the wrong magnetic order, or give one to a crystal that really has none."], "values": {"surface_energy_J_per_m2": 1.34, "ionisation_energy_eV": 8.44, "electron_affinity_eV": 5.06, "gap_at_face_eV": 2.91, "filled_surface_states_above_valence_top_eV": 0.46, "tensile_surface_stress_averaged_over_directions_N_per_m": 0.0, "outer_atoms_move_out_from_slab_middle_A": {"O": 0.07}, "moment_within_spheres_of_topmost_atoms_μB": {"Ni": 1.69}, "their_moment_within_spheres_in_the_crystal_μB": {"Ni": 1.71}}, "structure": {"cell": {"a": 4.73, "c": 9.114}, "sites": [["Ni", "2a", 0, 0, 0], ["Ta", "4e", 0, 0, 0.3314], ["O", "4f", 0.31, 0.31, 0], ["O", "8j", 0.2971, 0.2971, 0.3255]], "relaxed_in": "r²SCAN+U (U = 2.4 eV on Ni)", "starting_structure": "a measured one from the Crystallography Open Database", "slab": {"atoms": 108, "thickness_A": 28.4, "surface_cell": {"a": 4.73, "b": 9.11, "gamma": 90.0}}}, "ground_state": {"method": "r²SCAN+U", "program": "dft", "energy_above_hull_meV_per_atom": 0, "magnetic_order": "antiferromagnetic"}, "notes_on_the_results": {"notes": ["A calculation of the band edges in HSE06 failed."]}, "run_times": {"this_property": ["The learned potential PET-OMat, first guess at the structure, which DFT may not use (36 atoms): 12 s on 4 vCPUs (AMD EPYC).", "The learned potential PET-OMat, screening and relaxations of candidate slabs, 4 runs: from 63 s (at most 96 atoms, 1 face) to 11 min (at most 200 atoms, 9 faces) on 16 vCPUs, summing to 16 min.", "r²SCAN+U relaxation in a fixed cell, 2 runs (4 k-points, spin-polarised, cell with vacuum): 30 min (216 atoms, 8 steps) and 38 min (144 atoms, 5 steps) on 32 vCPUs (AMD EPYC).", "r²SCAN+U relaxation in a fixed cell, 4 runs (8 k-points, spin-polarised, cell with vacuum): from 11 min (72 atoms, 6 steps) to 61 min (108 atoms, 6 steps) on 16 vCPUs, summing to 1.8 h.", "r²SCAN+U single point, 3 runs (spin-polarised, cell with vacuum): from 13 min (108 atoms, 15 k-points) to 26 min (216 atoms, 6 k-points) on 32 vCPUs, summing to 60 min.", "r²SCAN+U single point, 9 runs (spin-polarised): from 21 s (36 atoms, 48 k-points) to 14 min (108 atoms, 15 k-points, cell with vacuum) on 16 vCPUs, summing to 31 min.", "r²SCAN+U single point with band energies, out of memory (216 atoms, 6 k-points, bands at 12 k-points, spin-polarised, cell with vacuum): 36 min on 32 vCPUs (Intel Xeon).", "HSE06 single point with band energies (36 atoms, 12 k-points, bands at 3 k-points, spin-polarised): 5.4 min on 16 vCPUs (AMD EPYC).", "r²SCAN+U single point with band energies (36 atoms, 12 k-points, bands at 1 k-point, spin-polarised): 82 s on 4 vCPUs (AMD EPYC).", "r²SCAN+U single point with band energies, 2 runs (108 atoms, 15 k-points, spin-polarised, cell with vacuum): 24 min (bands at 18 k-points) and 38 min (bands at 22 k-points) on 32 vCPUs (Intel Xeon).", "r²SCAN+U single point with band energies (36 atoms, 45 k-points, bands at 1 k-point, spin-polarised): 32 s on 16 vCPUs (Intel Xeon).", "HSE06 single point (144 atoms, 2 k-points, spin-polarised, cell with vacuum): 4.6 h on 32 vCPUs (Intel Xeon).", "HSE06 single point, unfinished, 2 runs (72 atoms, 6 k-points, spin-polarised, cell with vacuum): 6.0 h each on 16 vCPUs (AMD EPYC).", "Together these used 504 vCPU-hours.", "These runs were for 3 cuts of its faces together."]}}